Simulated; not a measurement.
{"material": "amorphous HfSiO₄", "defect": "Re in place of Hf", "method": "These results are calculated by density functional theory, in the hybrid HSE06 unless a key names another functional. The film is modelled by 6 periodic cells, with no surface, which were chosen from 8 for a low energy, a wide gap and few dangling bonds. First the learned potential PET-MAD-S 1.6 quenched them from the melt at about 70 K/ps, with springs to keep hot anions from pairing. r²SCAN then aged each by keeping whichever of over 100 local disturbances lowered it, and r²SCAN+rVV10 relaxed it to zero stress. Plain r²SCAN then relaxed its atoms once more. Each site is a random Hf atom of a cell. The film only relaxes about the defect, and isn't melted or annealed with it, so an impurity that was there during growth may be bonded otherwise. Our plane-wave PAW DFT code relaxed each charge at fixed volume and spin, first in r²SCAN (500 eV) from distorted starts and from the neighbouring charges' structures, and then in HSE06 (450 eV) from the best of those, at Γ. Spin–orbit coupling and zero-point motion are left out. Charged cells have Kumagai and Oba's correction, and vertical levels that of Gake et al., both in our own code, with the film's dielectric constants from perturbation theory in r²SCAN, at Γ in one to three of its cells.", "known_error": "In our tests, mostly on vacancies, H and main-group guests in oxides and nitrides, a site's thermodynamic level in HSE06 moved by 0.05 eV in VASP at the same structures (root mean square), by 0.2 in a cell four times as large, and by 0.2 with 60% more starts, which moved a mean of six sites by 0.1. Most hardly moved, and a few by 1 eV or more. Those starts moved HSE06's vertical levels by 0.4 eV, and formation energies in both HSE06 and r²SCAN by 0.2, apart from two sites in Si₃N₄. Where we compared them, HSE06's gaps of such cells lay from about 1.5 eV under measured ones (SiO₂ and AlN) to about 1 over (Nb₂O₅), so whether a level near an edge is in a real film's gap isn't settled.", "check_against_measurements": "In HSE06, eleven vertical levels in amorphous oxides were 0.9 eV from measured absorption, photoemission and detrapping energies (root mean square), which misses our bar of 0.6, though an absorption also has the attraction that these leave out. The error in a change was 1.2 eV, against 2.1 for predicting none. HSE06's thermodynamic levels in two silicate glasses failed against redox potentials in melts: under 80% of pairs were in order, and changes were worse than predicting none. A melt compensates each charge and these cells don't, and the errors follow the defect's charge, by about 1 eV for each unit.", "definitions": "A level is the Fermi level at which two relaxed charges are equal in energy, whatever barrier lies between them. A vertical level keeps the atoms of its first charge, and has no attraction between electron and hole. Each method's edges are its own highest filled and lowest empty levels of the same cell with nothing added. They can be tail states, and they and the film's own traps can lie on the miscoordinated atoms that a fast quench leaves. U is the level at which a charge gains an electron less that at which it loses one. It is given only at sites where every carrier is on or beside the defect, and the spin on the Re changes in both steps with no bond between anions made or broken, so its mean needn't be the difference of the mean levels. A carrier counts as spread if under about half of it lies in a sphere of 15 atoms' volume. So small a cell can't hold a shallow, hydrogen-like state. A state with no unpaired electron is spin-restricted. Each method has its own state of each charge, which is the lowest that it found, except that one with a spread carrier has to be 0.7 eV lower to count, and one with a carrier trapped elsewhere 0.5 eV. Charges that weren't tried can be lower, as the film itself can trap further carriers. A bond is any contact within 0.45 Å of the covalent radii's sum that no third atom bridges at over 80°. Formation energies have the Fermi level at the method's own valence edge, and exchange atoms with hcp Re and hcp Hf. They leave out what the glass itself gained, where undoing the defect shows a gain. If the Re held all the change, its formal valence would be the charge plus 4. An atom's spin or share is that in its Voronoi cell.", "charges_tried": ["+3", "+2", "+1", "0", "−1"], "site": "5 of 6", "place_angstrom": [8.77, 1.28, 11.3], "bonds_of_the_Hf_that_was_there_in_r2scan": "O at 1.98, O at 2.04, O at 2.08, O at 2.12, O at 2.23, O at 2.42, O at 2.77 Å", "the_host_cells_atoms_by_number_of_bonds_in_r2scan": {"Hf": {"5": 5, "6": 9, "7": 4}, "O": {"2": 40, "3": 29, "4": 3}, "Si": {"4": 18}}, "structure_before_relaxing_made_from_the_r2scan_host": {"lattice_angstrom": [[11.917, 0.089, -0.048], [0.1, 10.959, -0.023], [-0.044, -0.022, 11.707]], "positions_angstrom": {"Hf1": [3.52, 7.93, 1.06], "Hf2": [5.63, 10.28, 0.23], "Hf3": [7.26, 10.35, 9.0], "Hf4": [11.68, 1.98, 4.82], "Hf5": [3.83, 9.63, 4.35], "Hf6": [6.43, 8.06, 6.2], "Hf7": [4.87, 8.41, 9.19], "Hf8": [7.52, 6.52, 8.94], "Hf9": [10.15, 3.34, 2.2], "Hf10": [7.11, 8.44, 2.9], "Hf11": [7.24, 3.29, 9.19], "Hf12": [11.33, 5.19, 5.19], "Hf13": [0.29, 3.2, 10.49], "Hf14": [1.76, 10.79, 9.39], "Hf15": [8.92, 8.49, 11.28], "Hf16": [0.06, 0.48, 0.44], "Hf17": [10.35, 4.05, 7.98], "O18": [3.36, 3.97, 8.41], "O19": [3.06, 6.53, 9.05], "O20": [10.43, 0.71, 10.25], "O21": [10.52, 1.32, 3.08], "O22": [12.01, 10.23, 8.63], "O23": [5.75, 6.94, 8.07], "O24": [9.33, 9.65, 9.22], "O25": [10.73, 4.71, 10.14], "O26": [1.11, 6.04, 4.98], "O27": [8.04, 8.33, 4.79], "O28": [8.25, 10.84, 2.82], "O29": [1.53, 7.56, 7.08], "O30": [10.36, 8.79, 5.96], "O31": [9.82, 6.41, 4.9], "O32": [5.85, 2.89, 10.71], "O33": [8.52, 4.91, 8.46], "O34": [10.9, 3.3, 6.06], "O35": [6.68, 6.6, 2.67], "O36": [0.69, 7.6, 9.62], "O37": [2.1, 0.93, 7.92], "O38": [6.04, 6.36, 5.38], "O39": [10.88, 8.17, 11.49], "O40": [10.05, 0.55, 7.5], "O41": [5.52, 9.01, 1.8], "O42": [1.62, 1.9, 5.44], "O43": [7.21, 8.32, 9.88], "O44": [6.12, 0.85, 1.35], "O45": [4.07, 4.96, 10.86], "O46": [11.17, 2.48, 0.46], "O47": [8.79, 6.39, 10.75], "O48": [5.72, 9.12, 4.58], "O49": [7.51, 0.25, 7.24], "O50": [1.34, 0.48, 1.91], "O51": [11.59, 3.72, 3.56], "O52": [8.39, 8.41, 1.4], "O53": [8.7, 1.75, 5.4], "O54": [8.72, 2.66, 7.79], "O55": [5.89, 9.38, 7.68], "O56": [8.45, 2.06, 1.49], "O57": [3.17, 10.62, 5.87], "O58": [5.26, 4.59, 3.55], "O59": [1.71, 7.49, 0.34], "O60": [3.64, 10.64, 0.53], "O61": [10.53, 9.63, 3.43], "O62": [11.61, 11.06, 5.31], "O63": [3.98, 2.03, 6.62], "O64": [7.8, 10.4, 11.31], "O65": [11.17, 5.58, 7.12], "O66": [5.84, 3.29, 7.88], "O67": [8.3, 7.44, 7.07], "O68": [1.64, 4.57, 10.28], "O69": [4.63, 8.21, 11.17], "O70": [11.74, 2.81, 8.69], "O71": [3.7, 0.37, 3.22], "O72": [0.91, 9.76, 11.18], "O73": [3.19, 7.84, 5.03], "O74": [5.96, 4.7, 0.99], "O75": [5.39, 10.35, 9.91], "O76": [4.39, 4.5, 6.05], "O77": [10.21, 10.81, 1.0], "O78": [7.63, 1.3, 9.68], "O79": [8.87, 3.71, 3.67], "O80": [2.84, 9.01, 8.9], "O81": [6.82, 2.05, 3.62], "O82": [2.78, 9.19, 2.49], "O83": [6.51, 5.19, 10.09], "O84": [8.66, 3.46, 10.85], "O85": [9.91, 4.9, 1.0], "O86": [6.94, 3.88, 5.46], "O87": [0.75, 8.63, 4.77], "O88": [1.23, 1.33, 10.74], "O89": [4.13, 6.35, 1.94], "Si90": [8.7, 1.27, 6.96], "Si91": [7.29, 1.24, 2.34], "Si92": [7.84, 2.89, 4.58], "Si93": [0.51, 8.15, 11.15], "Si94": [2.66, 1.13, 6.41], "Si95": [5.55, 4.38, 11.16], "Si96": [5.65, 4.84, 5.11], "Si97": [10.5, 10.73, 8.84], "Si98": [9.23, 7.66, 5.71], "Si99": [9.9, 10.86, 2.62], "Si100": [9.46, 4.92, 11.15], "Si101": [11.31, 9.56, 4.89], "Si102": [1.93, 7.63, 8.61], "Si103": [4.38, 3.44, 7.26], "Si104": [5.5, 5.56, 2.29], "Si105": [2.92, 10.8, 1.99], "Si106": [3.04, 4.97, 9.63], "Si107": [1.69, 7.47, 5.45], "Re108": [8.77, 1.28, 11.3]}}, "gap_in_hse06_ev": 5.92, "gap_in_r2scan_ev": 4.71, "levels": [{"charges": "+3/+2", "above_valence_edge_in_hse06_ev": 0.85, "below_conduction_edge_in_hse06_ev": 5.07, "above_valence_edge_in_r2scan_ev": 0.21}, {"charges": "+2/+1", "above_valence_edge_in_hse06_ev": 2.01, "below_conduction_edge_in_hse06_ev": 3.91, "above_valence_edge_in_r2scan_ev": 1.36}, {"charges": "+1/0", "above_valence_edge_in_hse06_ev": 2.28, "below_conduction_edge_in_hse06_ev": 3.64, "above_valence_edge_in_r2scan_ev": 1.55}, {"charges": "0/−1", "above_valence_edge_in_hse06_ev": 3.84, "below_conduction_edge_in_hse06_ev": 2.08, "above_valence_edge_in_r2scan_ev": 3.11}], "vertical_levels": [{"from_charge": "+3", "to_charge": "+2", "above_valence_edge_in_hse06_ev": 2.17, "below_conduction_edge_in_hse06_ev": 3.75}, {"from_charge": "+2", "to_charge": "+3", "above_valence_edge_in_hse06_ev": -0.49, "below_conduction_edge_in_hse06_ev": 6.41, "notes_on_hse06": ["Here it lies within the valence band."]}, {"from_charge": "+2", "to_charge": "+1", "above_valence_edge_in_hse06_ev": 3.3, "below_conduction_edge_in_hse06_ev": 2.62}, {"from_charge": "+1", "to_charge": "+2", "above_valence_edge_in_hse06_ev": 0.82, "below_conduction_edge_in_hse06_ev": 5.1}, {"from_charge": "+1", "to_charge": "0", "above_valence_edge_in_hse06_ev": 4.59, "below_conduction_edge_in_hse06_ev": 1.33}, {"from_charge": "0", "to_charge": "+1", "above_valence_edge_in_hse06_ev": 0.67, "below_conduction_edge_in_hse06_ev": 5.25}, {"from_charge": "0", "to_charge": "−1", "above_valence_edge_in_hse06_ev": 5.18, "below_conduction_edge_in_hse06_ev": 0.74}, {"from_charge": "−1", "to_charge": "0", "above_valence_edge_in_hse06_ev": 1.6, "below_conduction_edge_in_hse06_ev": 4.32}], "u_by_charge_in_hse06_ev": {"+2": 1.16, "+1": 0.26, "0": 1.56}, "states_in_hse06": [{"charge": "+3", "unpaired_electrons": 0, "lowest_of_the_charges_tried_at_fermi_levels": "below 0.85 eV", "formation_energy_in_r2scan_ev": 4.68, "correction_included_in_hse06_ev": 1.04, "bonds_of_the_added_Re": "O at 1.68, O at 1.73, O at 1.79, O at 1.87, O at 2.07 Å", "other_minima": [{"uncorrected_energy_over_this_in_hse06_ev": 0.27, "unpaired_electrons": 2, "carriers": "some trapped elsewhere in the film"}], "unpaired_electrons_tried_in_either_method": [0, 2], "starts": {"HSE06": 2, "r²SCAN": 17}, "largest_force_ev_per_angstrom": 0.04, "relaxed_positions_of_atoms_that_moved_over_0.15_angstrom": {"Hf2": [5.37, 10.25, 0.19], "Hf3": [7.26, 10.28, 8.68], "Hf4": [11.74, 1.84, 5.01], "Hf7": [4.68, 8.48, 9.12], "Hf9": [10.43, 3.3, 2.33], "Hf10": [6.99, 8.25, 2.94], "Hf11": [7.17, 3.34, 9.06], "Hf12": [11.53, 5.09, 5.4], "Hf13": [0.43, 3.2, 10.56], "Hf14": [1.39, 10.89, 9.2], "Hf15": [8.98, 8.17, 11.49], "Hf16": [0.27, 0.55, 0.63], "Hf17": [10.4, 3.9, 8.08], "O18": [3.36, 4.1, 8.32], "O19": [3.03, 6.69, 8.96], "O20": [10.24, 1.24, 10.56], "O21": [10.53, 1.31, 3.29], "O22": [11.81, 10.3, 8.1], "O23": [5.81, 7.01, 8.19], "O24": [9.22, 9.82, 8.4], "O25": [10.68, 4.48, 10.21], "O26": [1.39, 5.77, 5.21], "O27": [8.11, 8.18, 4.82], "O29": [1.42, 7.65, 7.04], "O30": [10.42, 8.93, 6.15], "O31": [10.14, 6.49, 5.08], "O32": [5.69, 2.89, 10.45], "O35": [6.52, 6.46, 2.52], "O37": [2.24, 0.99, 8.0], "O38": [5.84, 6.39, 5.25], "O40": [9.94, 0.56, 6.56], "O42": [1.67, 1.94, 5.59], "O43": [7.64, 8.38, 9.91], "O44": [6.47, 0.71, 0.92], "O45": [4.06, 5.09, 10.72], "O46": [11.63, 2.59, 0.7], "O47": [8.78, 6.2, 10.88], "O49": [7.31, 0.49, 7.14], "O50": [1.44, 0.55, 2.17], "O51": [11.71, 3.64, 3.79], "O53": [8.35, 1.97, 5.21], "O56": [8.7, 1.88, 1.21], "O57": [3.3, 10.69, 5.94], "O58": [4.91, 4.6, 3.4], "O59": [1.67, 7.65, 0.3], "O60": [3.51, 10.66, 0.62], "O61": [10.43, 9.56, 3.61], "O62": [12.13, 10.79, 5.2], "O63": [4.11, 2.08, 6.67], "O64": [8.57, 10.51, 11.35], "O65": [11.31, 5.43, 7.31], "O66": [5.9, 3.62, 7.68], "O68": [1.61, 4.69, 10.16], "O69": [4.48, 8.33, 11.11], "O70": [11.77, 2.65, 8.8], "O71": [3.93, 0.33, 3.27], "O72": [0.7, 9.86, 11.02], "O74": [5.81, 4.52, 0.89], "O75": [5.6, 10.22, 9.91], "O76": [4.21, 4.54, 5.9], "O77": [10.64, 10.69, 1.25], "O79": [8.87, 3.76, 3.43], "O80": [2.69, 9.15, 8.85], "O81": [6.81, 2.19, 3.15], "O84": [8.54, 3.3, 10.86], "O85": [9.93, 4.73, 1.04], "O86": [6.75, 4.01, 5.09], "O87": [0.61, 8.14, 4.62], "O89": [4.01, 6.31, 1.71], "Si90": [8.53, 1.41, 6.68], "Si91": [7.42, 1.16, 2.12], "Si92": [7.68, 3.06, 4.23], "Si94": [2.79, 1.19, 6.49], "Si95": [5.45, 4.35, 11.03], "Si96": [5.4, 4.89, 4.9], "Si97": [10.39, 10.18, 7.4], "Si99": [10.02, 10.84, 2.72], "Si100": [9.43, 4.71, 11.22], "Si101": [11.5, 9.41, 4.8], "Si102": [1.83, 7.74, 8.55], "Si103": [4.38, 3.57, 7.17], "Si104": [5.32, 5.46, 2.11], "Si105": [2.98, 10.82, 2.17], "Si106": [3.0, 5.09, 9.51], "Si107": [1.75, 7.31, 5.47], "Re108": [8.67, 1.26, 11.15]}}, {"charge": "+2", "unpaired_electrons": 1, "carriers": "on or beside the defect", "lowest_of_the_charges_tried_at_fermi_levels": "above 0.85 eV and below 2.01 eV", "formation_energy_in_r2scan_ev": 4.89, "correction_included_in_hse06_ev": 0.38, "bonds_of_the_added_Re": "O at 1.68, O at 1.82, O at 1.87, O at 1.93, O at 2.05 Å", "atoms_with_most_spin": [{"atom": "Re108", "spin": 0.72}, {"atom": "O64", "spin": 0.11, "from_the_added_atom_angstrom": 1.9, "bonds": "Re at 1.87, Hf at 2.22, Hf at 2.48 Å"}], "other_minima": [{"uncorrected_energy_over_this_in_hse06_ev": 0.06, "unpaired_electrons": 1}], "unpaired_electrons_tried_in_either_method": [1], "starts": {"HSE06": 2, "r²SCAN": 13}, "largest_force_ev_per_angstrom": 0.032, "relaxed_positions_of_atoms_that_moved_over_0.15_angstrom": {"Hf2": [5.4, 10.23, 0.23], "Hf3": [7.37, 10.31, 8.87], "Hf4": [11.65, 1.83, 5.0], "Hf9": [10.35, 3.28, 2.28], "Hf10": [7.01, 8.33, 2.96], "Hf12": [11.49, 5.1, 5.34], "Hf14": [1.46, 10.83, 9.2], "Hf15": [8.97, 8.37, 11.44], "Hf16": [0.16, 0.51, 0.56], "O20": [10.28, 1.09, 10.5], "O21": [10.49, 1.27, 3.24], "O22": [11.9, 10.25, 8.07], "O24": [9.33, 9.78, 8.49], "O25": [10.72, 4.56, 10.21], "O26": [1.37, 5.75, 5.17], "O30": [10.43, 8.95, 6.15], "O31": [10.11, 6.52, 5.05], "O32": [5.75, 2.91, 10.55], "O35": [6.56, 6.52, 2.6], "O37": [2.25, 0.97, 7.99], "O38": [5.92, 6.44, 5.32], "O40": [10.02, 0.57, 6.63], "O42": [1.58, 1.93, 5.59], "O43": [7.56, 8.36, 9.89], "O44": [6.34, 0.72, 1.07], "O46": [11.55, 2.55, 0.66], "O47": [8.8, 6.28, 10.86], "O49": [7.43, 0.39, 7.21], "O50": [1.36, 0.48, 2.06], "O51": [11.66, 3.6, 3.75], "O53": [8.39, 1.94, 5.26], "O56": [8.63, 1.88, 1.24], "O58": [4.99, 4.65, 3.48], "O60": [3.5, 10.58, 0.59], "O61": [10.43, 9.53, 3.58], "O62": [12.12, 10.79, 5.13], "O64": [8.35, 10.48, 11.14], "O65": [11.3, 5.47, 7.25], "O66": [5.89, 3.46, 7.73], "O72": [0.7, 9.82, 11.0], "O75": [5.56, 10.26, 9.95], "O76": [4.28, 4.6, 6.0], "O77": [10.52, 10.63, 1.19], "O79": [8.86, 3.76, 3.47], "O81": [6.82, 2.16, 3.24], "O86": [6.8, 4.01, 5.18], "O87": [0.6, 8.13, 4.64], "O89": [4.03, 6.32, 1.78], "Si90": [8.58, 1.39, 6.74], "Si91": [7.4, 1.16, 2.15], "Si92": [7.7, 3.03, 4.3], "Si96": [5.48, 4.93, 4.99], "Si97": [10.45, 10.16, 7.44], "Si101": [11.49, 9.4, 4.78], "Si104": [5.36, 5.51, 2.19], "Si107": [1.76, 7.28, 5.45], "Re108": [8.73, 1.33, 11.11]}}, {"charge": "+1", "unpaired_electrons": 2, "carriers": "on or beside the defect", "lowest_of_the_charges_tried_at_fermi_levels": "above 2.01 eV and below 2.28 eV", "formation_energy_in_r2scan_ev": 6.24, "correction_included_in_hse06_ev": 0.02, "bonds_of_the_added_Re": "O at 1.76, O at 1.84, O at 1.95, O at 1.97, O at 2.12 Å", "atoms_with_most_spin": [{"atom": "Re108", "spin": 1.43}, {"atom": "O20", "spin": 0.17, "from_the_added_atom_angstrom": 1.8, "bonds": "Re at 1.76, Hf at 2.27 Å"}, {"atom": "O64", "spin": 0.11, "from_the_added_atom_angstrom": 2.0, "bonds": "Re at 1.97, Hf at 2.10, Hf at 2.30 Å"}], "unpaired_electrons_tried_in_either_method": [0, 2], "starts": {"HSE06": 2, "r²SCAN": 14}, "largest_force_ev_per_angstrom": 0.023, "relaxed_positions_of_atoms_that_moved_over_0.15_angstrom": {"Hf2": [5.44, 10.26, 0.24], "Hf3": [7.43, 10.31, 8.94], "Hf4": [11.64, 1.84, 5.01], "Hf9": [10.35, 3.29, 2.27], "Hf12": [11.48, 5.1, 5.33], "Hf14": [1.5, 10.79, 9.21], "Hf15": [8.97, 8.42, 11.43], "O20": [10.29, 1.15, 10.64], "O21": [10.49, 1.25, 3.27], "O22": [11.94, 10.24, 8.06], "O24": [9.37, 9.73, 8.49], "O26": [1.37, 5.75, 5.15], "O30": [10.45, 8.94, 6.16], "O31": [10.1, 6.53, 5.03], "O37": [2.3, 0.92, 7.98], "O38": [5.94, 6.47, 5.34], "O40": [10.05, 0.57, 6.65], "O42": [1.57, 1.93, 5.62], "O43": [7.49, 8.33, 9.89], "O44": [6.42, 0.76, 1.06], "O46": [11.6, 2.58, 0.72], "O51": [11.66, 3.59, 3.75], "O53": [8.4, 1.94, 5.31], "O54": [8.81, 2.53, 7.88], "O56": [8.66, 1.95, 1.35], "O58": [5.0, 4.68, 3.52], "O61": [10.41, 9.52, 3.62], "O62": [12.13, 10.79, 5.13], "O64": [8.35, 10.38, 11.05], "O65": [11.29, 5.48, 7.23], "O66": [5.9, 3.4, 7.77], "O72": [0.71, 9.79, 10.99], "O75": [5.57, 10.28, 9.97], "O77": [10.47, 10.57, 1.22], "O79": [8.87, 3.77, 3.52], "O81": [6.81, 2.17, 3.3], "O86": [6.82, 4.04, 5.22], "O87": [0.6, 8.12, 4.66], "O89": [4.04, 6.34, 1.82], "Si90": [8.6, 1.38, 6.78], "Si91": [7.42, 1.2, 2.2], "Si92": [7.72, 3.05, 4.35], "Si96": [5.5, 4.96, 5.03], "Si97": [10.48, 10.15, 7.46], "Si101": [11.5, 9.4, 4.79], "Si107": [1.77, 7.28, 5.44], "Re108": [8.64, 1.35, 11.2]}}, {"charge": "0", "unpaired_electrons": 3, "carriers": "on or beside the defect", "lowest_of_the_charges_tried_at_fermi_levels": "above 2.28 eV and below 3.84 eV", "formation_energy_in_r2scan_ev": 7.79, "bonds_of_the_added_Re": "O at 1.92, O at 2.01, O at 2.05, O at 2.05, O at 2.12, O at 2.13 Å", "atoms_with_most_spin": [{"atom": "Re108", "spin": 2.27}, {"atom": "O78", "spin": 0.14, "from_the_added_atom_angstrom": 1.9, "bonds": "Re at 1.92, Hf at 2.06, Hf at 2.08 Å"}, {"atom": "O56", "spin": 0.13, "from_the_added_atom_angstrom": 2.1, "bonds": "Si at 1.67, Re at 2.05, Hf at 2.27 Å"}, {"atom": "O64", "spin": 0.12, "from_the_added_atom_angstrom": 2.0, "bonds": "Re at 2.01, Hf at 2.25, Hf at 2.26, Hf at 2.31 Å"}], "unpaired_electrons_tried_in_either_method": [1, 3], "starts": {"HSE06": 1, "r²SCAN": 15}, "largest_force_ev_per_angstrom": 0.038, "relaxed_positions_of_atoms_that_moved_over_0.15_angstrom": {"Hf2": [5.83, 9.98, 0.29], "Hf10": [6.97, 8.49, 2.97], "Hf11": [7.34, 3.44, 8.93], "Hf15": [8.93, 8.81, 11.25], "Hf16": [-0.1, 0.52, 0.48], "O18": [3.18, 4.01, 8.3], "O19": [3.12, 6.46, 9.31], "O20": [10.1, 0.91, 10.44], "O21": [10.65, 1.22, 2.93], "O22": [11.84, 10.42, 8.81], "O25": [10.83, 4.85, 10.14], "O29": [1.77, 7.37, 7.17], "O32": [6.4, 2.75, 10.94], "O33": [8.59, 5.03, 8.38], "O37": [2.09, 0.73, 7.89], "O40": [9.96, 0.72, 7.62], "O41": [5.23, 8.96, 2.1], "O44": [6.16, 0.59, 1.44], "O45": [4.25, 4.43, 10.74], "O46": [11.36, 2.61, 0.55], "O49": [7.5, 0.23, 7.08], "O50": [1.36, 0.51, 1.75], "O52": [7.65, 8.79, 1.05], "O54": [8.67, 2.83, 7.5], "O60": [3.67, 10.33, 0.51], "O61": [10.59, 9.54, 3.54], "O62": [11.47, 11.1, 5.38], "O64": [7.74, 10.71, 11.13], "O66": [5.68, 3.38, 7.99], "O68": [1.75, 4.48, 10.45], "O69": [4.79, 8.1, 11.26], "O77": [10.28, 10.42, 1.06], "O78": [7.64, 1.41, 9.27], "O82": [2.6, 9.18, 2.52], "O84": [8.76, 3.61, 10.67], "O87": [0.78, 8.7, 5.08], "Si91": [7.38, 1.12, 2.3], "Si95": [5.78, 4.25, 11.2], "Si97": [10.36, 10.97, 9.0], "Si99": [10.0, 10.73, 2.63], "Si100": [9.53, 5.05, 11.1], "Si102": [2.0, 7.53, 8.72], "Si106": [3.1, 4.83, 9.69], "Re108": [8.22, 1.67, 11.08]}}, {"charge": "−1", "unpaired_electrons": 4, "carriers": "on or beside the defect", "lowest_of_the_charges_tried_at_fermi_levels": "above 3.84 eV", "formation_energy_in_r2scan_ev": 10.9, "correction_included_in_hse06_ev": 0.22, "bonds_of_the_added_Re": "O at 1.95, O at 2.02, O at 2.03, O at 2.08, O at 2.60 Å", "atoms_with_most_spin": [{"atom": "Re108", "spin": 3.15}, {"atom": "O78", "spin": 0.14, "from_the_added_atom_angstrom": 2.0, "bonds": "Re at 1.95, Hf at 2.03, Hf at 2.07 Å"}, {"atom": "O56", "spin": 0.14, "from_the_added_atom_angstrom": 2.0, "bonds": "Si at 1.66, Re at 2.03, Hf at 2.23 Å"}, {"atom": "O84", "spin": 0.12, "from_the_added_atom_angstrom": 2.1, "bonds": "Si at 1.67, Re at 2.08, Hf at 2.24 Å"}], "other_minima": [{"uncorrected_energy_over_this_in_hse06_ev": 0.07, "unpaired_electrons": 4}, {"uncorrected_energy_over_this_in_hse06_ev": 0.08, "unpaired_electrons": 2}], "unpaired_electrons_tried_in_either_method": [0, 2, 4], "starts": {"HSE06": 3, "r²SCAN": 16}, "largest_force_ev_per_angstrom": 0.017, "relaxed_positions_of_atoms_that_moved_over_0.15_angstrom": {"Hf2": [5.86, 9.94, 0.33], "Hf5": [3.88, 9.6, 4.2], "Hf10": [6.98, 8.45, 3.0], "Hf11": [7.23, 3.41, 9.07], "Hf15": [8.95, 8.77, 11.27], "Hf16": [-0.13, 0.48, 0.37], "O21": [10.62, 1.22, 3.01], "O28": [8.36, 10.75, 2.94], "O29": [1.69, 7.47, 7.11], "O37": [2.16, 0.79, 7.86], "O41": [5.24, 8.94, 2.14], "O44": [6.18, 0.56, 1.51], "O45": [4.05, 4.81, 10.86], "O46": [11.34, 2.56, 0.55], "O50": [1.35, 0.45, 1.69], "O52": [7.68, 8.73, 1.1], "O57": [3.28, 10.63, 5.72], "O60": [3.7, 10.28, 0.52], "O61": [10.57, 9.52, 3.54], "O64": [7.77, 10.61, 11.2], "O69": [4.81, 8.07, 11.26], "O77": [10.27, 10.44, 1.08], "O78": [7.55, 1.39, 9.44], "O82": [2.6, 9.16, 2.51], "O84": [8.49, 3.63, 10.91], "O87": [0.78, 8.67, 4.95], "Si91": [7.36, 1.09, 2.42], "Si99": [9.99, 10.73, 2.66], "Si105": [2.87, 10.71, 1.87], "Re108": [8.11, 1.62, 11.3]}}]}